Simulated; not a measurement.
{"conductor": "CoSi2 (fluorite)", "boundary": "Σ17 (410)[001] symmetric tilt boundary", "disorientation_deg": 28.1, "series": ["The resistance of grain boundaries in CoSi2 (fluorite): symmetric tilt about [001]", "The resistance of the Σ17 (410)[001] symmetric tilt boundary in cubic conductors"], "method": "Landauer transmission at zero bias between two semi-infinite perfect crystals, from plane-wave PAW DFT in our DFT code, in r²SCAN, PBEsol and LAK (the meta-GGA of Lebeda, Aschebrock and Kümmel), all on one structure. The junction's potential comes from a slab of 450 atoms, with about 15 Å or more of each crystal, k-points that span 57 Å or more, Fermi–Dirac occupations at 300 K and no search for lower electronic states. Each crystal's potential comes from a bulk run of its own. The plane waves fade out smoothly around 510 eV in r²SCAN, 390 eV in PBEsol and 570 eV in LAK. The conductance per area, G, is averaged over the electrons' energies at 300 K, with the atoms at rest, and is summed over 240 inequivalent k-points in r²SCAN, which the program refined. With G₁ and G₂ the perfect crystals' ballistic conductances, the specific resistance is 1/G − (1/G₁ + 1/G₂)/2, a formula that takes the arriving electrons' directions to be randomised. 1 fΩ m² is 10⁻¹⁵ Ω m². In r²SCAN, PBEsol and LAK we left out the program's second self-consistent run, at 300 K and on refined k-points.", "structure_found_by": "The clean boundary is flat, ordered and at 0 K. 3,217 trials on interatomic potentials, ranked by the learned potential PET-MAD, proposed its forms, at the crystal's own composition. r²SCAN relaxed the best in a periodic bicrystal, whose boundaries are about 12 Å apart, and this is the lowest that ended soundly, or the simplest that ties with it. It was then set between two perfect crystals at r²SCAN's lattice, which were held at the offset of that bicrystal's grains, and r²SCAN relaxed the 18 Å between them again, in a slab with about 7 Å or more of each.", "tests": "On 15 ordered grain boundaries in 11 conductors, 25 Å of each crystal in the slab changed the resistance by at most 0.5%. Relaxing a region about 10 Å thicker around each of those boundaries changed its resistance by at most 2%. As a second code, SIESTA with TBtrans repeated 200 of our smaller ordered boundaries in PBEsol, on the same structures and by the same formula. Of those, 95 had a guest, and 183 were drawn at random. It gave no result on 2 more. Our DFT code's whole resistance differed from SIESTA's by a median 1.3%, and by at most 20%.", "lab_check": "We found no usable measurement of the resistance of a boundary or fault in such a compound. On elemental metals' clean boundaries this method missed its lab check, as in earlier studies, since real polycrystals resisted up to several times as much.", "doubts": ["Some of these results are doubtful; see the notes after them."], "results": {"r²SCAN": {"specific_resistance_fOhm_m2": 1.75, "conductance_per_fOhm_m2": 0.3326, "perfect_crystal's_ballistic_conductance_per_fOhm_m2": 0.794, "percent_of_channels_reflected": 58.1, "program's_estimate_of_the_k_sum's_error_in_the_conductance_percent": 0.6}, "PBEsol": {"specific_resistance_fOhm_m2": 1.68, "conductance_per_fOhm_m2": 0.3422, "perfect_crystal's_ballistic_conductance_per_fOhm_m2": 0.805, "percent_of_channels_reflected": 57.5, "program's_estimate_of_the_k_sum's_error_in_the_conductance_percent": 0.7}, "LAK": {"specific_resistance_fOhm_m2": 1.82, "conductance_per_fOhm_m2": 0.3226, "perfect_crystal's_ballistic_conductance_per_fOhm_m2": 0.784, "percent_of_channels_reflected": 58.9, "program's_estimate_of_the_k_sum's_error_in_the_conductance_percent": 0.6}}, "range_across_methods_as_percent_of_their_mean": 8.2, "resistivity_that_one_such_boundary_across_a_line_every_10_nm_would_add_uOhm_cm": {"r²SCAN": 17.5, "PBEsol": 16.8, "LAK": 18.2}, "copper_calculated_likewise": {"boundary": "Σ5 (210)[001] symmetric tilt boundary", "specific_resistance_fOhm_m2": {"r²SCAN": 0.142, "PBEsol": 0.14, "LAK": 0.146}, "this_boundary's_over_that": {"r²SCAN": 12, "PBEsol": 12, "LAK": 12}}, "the_boundary": {"about": "In r²SCAN, for the clean boundary in the periodic bicrystal. A bond joins unlike atoms within 2.88 Å. An atom is disturbed if its neighbours lie, as a root mean square, over a tenth of the shortest bond from their places in either grain.", "lattice_constants_A": [5.316, 5.316, 5.316], "energy_J_m2": 1.229, "excess_volume_A3_per_A2": 0.21, "repeat's_area_A2": 116.5, "the_boundary's_plane_is": "no mirror or glide plane", "disturbed_atoms_per_nm2": 48.9, "net_bonds_missing_per_nm2": 4.3, "shortest_distances_A": {"bicrystal": {"Co–Co": 2.55, "Co–Si": 2.21, "Si–Si": 2.36}, "bulk": {"Co–Co": 3.76, "Co–Si": 2.3, "Si–Si": 2.66}}}, "its_electrons": {"method": "r²SCAN", "percent_reflected_at_0.15_eV_below_the_Fermi_level_at_it_and_0.15_eV_above": [58, 58, 59], "least_and_most_Bader_charge_e": {"between_the_crystals": {"Co": [-1.25, -0.53], "Si": [0.25, 0.61]}, "in_the_lower_crystal": {"Si": 0.58, "Co": -1.15}}}, "structure": {"repeat_in_the_plane_A": [[10.6311, 0.0, 0.0], [-2.6578, 10.9583, 0.0]], "lower_crystal": {"fills_the_heights_below_A": 3.381, "vectors_A": [[-5.3155, 0.0, 0.0], [-2.6578, -10.9583, 0.0], [-2.6578, -2.5784, 0.6446]], "atoms_A": [["Co", -1.331, 6.834, 6.12], ["Si", -0.002, 5.868, 7.732], ["Si", 2.655, 3.934, 10.955]]}, "atoms_between_A": [["Co", 1.326, 6.193, 3.534], ["Co", 6.643, 6.183, 3.543], ["Si", 5.306, 10.386, 3.863], ["Si", -0.005, 10.383, 3.859], ["Si", 7.972, 10.382, 3.861], ["Si", 2.662, 10.386, 3.862], ["Co", 9.287, 3.61, 4.195], ["Co", 3.996, 3.61, 4.197], ["Si", 2.658, 7.799, 4.508], ["Si", 7.964, 7.802, 4.512], ["Si", 5.317, 7.796, 4.51], ["Si", -0.003, 7.803, 4.507], ["Co", 6.642, 1.045, 4.835], ["Co", 1.325, 1.036, 4.832], ["Si", -0.017, 5.232, 5.136], ["Si", 5.328, 5.213, 5.171], ["Si", 2.666, 5.229, 5.135], ["Si", 7.957, 5.214, 5.172], ["Co", 1.331, 9.427, 5.47], ["Co", 6.635, 9.426, 5.47], ["Si", 7.965, 2.65, 5.827], ["Si", 2.671, 2.633, 5.793], ["Si", -0.018, 2.637, 5.793], ["Si", 5.312, 2.644, 5.83], ["Co", -1.343, 6.838, 6.131], ["Co", 3.996, 6.831, 6.129], ["Si", 5.32, 0.078, 6.441], ["Si", 2.659, 0.078, 6.421], ["Si", 7.969, 0.077, 6.447], ["Si", -0.021, 0.081, 6.425], ["Co", 1.325, 4.252, 6.718], ["Co", 6.64, 4.258, 6.839], ["Si", -0.028, 8.48, 7.054], ["Si", 2.67, 8.463, 7.063], ["Si", 7.974, 8.478, 7.082], ["Si", 5.319, 8.457, 7.086], ["Co", 9.299, 1.681, 7.443], ["Co", 3.976, 1.662, 7.452], ["Si", 2.652, 5.855, 7.695], ["Si", -0.001, 5.854, 7.696], ["Si", 8.02, 5.837, 7.762], ["Si", 5.267, 5.84, 7.768], ["Co", 3.988, 10.071, 8.079], ["Co", -1.342, 10.134, 8.065], ["Si", 2.643, 3.292, 8.312], ["Si", 0.006, 3.293, 8.321], ["Si", 5.289, 3.302, 8.44], ["Si", 7.989, 3.3, 8.451], ["Co", 1.322, 7.497, 8.636], ["Co", 6.654, 7.458, 8.674], ["Si", 8.008, 0.668, 9.022], ["Si", 5.268, 0.663, 9.027], ["Si", 0.012, 0.767, 9.036], ["Si", 2.628, 0.763, 9.052], ["Co", 3.847, 4.852, 9.472], ["Co", 9.434, 4.866, 9.477], ["Si", 0.011, 9.136, 9.556], ["Si", 2.613, 9.149, 9.639], ["Si", 7.958, 9.1, 9.645], ["Si", 5.356, 9.105, 9.675], ["Co", 6.621, 2.242, 10.034], ["Co", 1.337, 2.57, 10.089], ["Si", 2.688, 6.643, 10.171], ["Si", -0.026, 6.65, 10.186], ["Si", 5.302, 6.521, 10.24], ["Si", 8.001, 6.542, 10.241], ["Co", 6.705, 10.659, 10.789], ["Co", 1.207, 10.564, 10.904], ["Si", 8.012, 3.885, 11.037], ["Si", 5.273, 3.903, 11.055], ["Co", 3.941, 8.269, 11.276], ["Co", -1.242, 8.35, 11.302], ["Si", -0.117, 1.479, 11.425], ["Si", 2.758, 1.465, 11.433], ["Si", 5.242, 1.334, 11.504], ["Si", 8.008, 1.355, 11.517], ["Si", 2.803, 4.415, 11.525], ["Si", -0.158, 4.419, 11.529], ["Co", 6.667, 5.53, 11.791], ["Si", -0.031, 6.886, 12.566], ["Si", 2.705, 6.864, 12.57], ["Co", 1.323, 2.924, 12.597], ["Si", 5.32, 9.661, 12.562], ["Si", 7.979, 9.698, 12.626], ["Si", 7.995, 7.138, 12.653], ["Si", 5.316, 7.11, 12.657], ["Si", 2.643, 9.551, 12.749], ["Co", 4.001, 2.84, 12.806], ["Co", 9.283, 2.834, 12.815], ["Si", 0.027, 9.581, 12.837], ["Co", 9.157, 5.331, 13.412], ["Co", 4.151, 5.306, 13.417], ["Si", 2.554, 1.256, 13.857], ["Si", 5.449, 1.287, 13.864], ["Si", 0.098, 1.292, 13.875], ["Si", 7.811, 1.361, 13.891], ["Co", 1.342, 7.94, 13.978], ["Co", 6.639, 8.324, 14.017], ["Si", 2.624, 3.859, 14.42], ["Si", 0.039, 3.876, 14.42], ["Si", 5.407, 3.783, 14.474], ["Si", 7.903, 3.826, 14.486], ["Co", -1.355, 10.52, 14.524], ["Co", 4.021, 10.485, 14.506], ["Si", 2.718, 6.364, 15.044], ["Si", -0.045, 6.371, 15.045], ["Si", 5.348, 6.474, 15.07], ["Si", 7.939, 6.477, 15.069], ["Co", 3.982, 2.146, 15.302], ["Co", 9.309, 2.188, 15.321], ["Si", 0.003, 8.943, 15.6], ["Si", 2.656, 8.942, 15.607], ["Si", 8.015, 8.992, 15.72], ["Si", 5.279, 8.987, 15.727], ["Co", 1.337, 4.797, 15.984], ["Co", 6.637, 4.834, 16.024], ["Si", 5.34, 0.524, 16.301], ["Si", 2.634, 0.54, 16.312], ["Si", 7.967, 0.549, 16.317], ["Si", 0.01, 0.562, 16.326], ["Co", -1.325, 7.359, 16.646], ["Co", 3.986, 7.363, 16.65], ["Si", 2.671, 3.159, 16.962], ["Si", -0.002, 3.169, 16.972], ["Si", 5.296, 3.172, 16.979], ["Si", 7.986, 3.184, 16.991], ["Co", 1.327, 9.919, 17.22], ["Co", 6.649, 9.941, 17.293], ["Si", 7.986, 5.751, 17.644], ["Si", 5.301, 5.752, 17.647], ["Si", 0.009, 5.752, 17.625], ["Si", 2.656, 5.752, 17.627], ["Co", 6.64, 1.542, 17.885], ["Co", 1.335, 1.542, 17.901], ["Si", 7.978, 8.324, 18.269], ["Si", 5.316, 8.325, 18.271], ["Si", 2.648, 8.321, 18.246], ["Si", 0.011, 8.32, 18.244], ["Co", 3.977, 4.125, 18.584], ["Co", 9.315, 4.129, 18.588], ["Si", 2.649, 10.89, 18.879], ["Si", 7.983, 10.901, 18.91], ["Si", 0.014, 10.889, 18.886], ["Si", 5.307, 10.902, 18.906], ["Co", 1.331, 6.711, 19.239], ["Co", 6.646, 6.709, 19.234], ["Si", 7.969, 2.508, 19.536], ["Si", 2.653, 2.504, 19.541], ["Si", 5.322, 2.506, 19.536], ["Si", 0.011, 2.507, 19.544], ["Co", 3.978, 9.292, 19.865], ["Co", -1.317, 9.291, 19.864], ["Si", 0.008, 5.09, 20.2], ["Si", 5.315, 5.087, 20.196], ["Si", 7.976, 5.089, 20.199], ["Si", 2.656, 5.089, 20.2], ["Co", 9.302, 0.902, 20.506], ["Co", 3.991, 0.9, 20.499], ["Si", 2.665, 7.673, 20.84], ["Si", 7.982, 7.675, 20.839], ["Si", -0.003, 7.673, 20.841], ["Si", 5.311, 7.676, 20.841], ["Co", 1.332, 3.473, 21.158], ["Co", 6.646, 3.475, 21.15], ["Si", 5.316, 10.249, 21.477], ["Si", 0.008, 10.253, 21.479], ["Si", 2.656, 10.253, 21.482], ["Si", 7.975, 10.25, 21.477]], "upper_crystal": {"fills_the_heights_above_A": 21.643, "vectors_A": [[5.3155, 0.0, 0.0], [2.6578, 10.9583, 0.0], [2.6578, 2.5784, 0.6446]], "atoms_A": [["Co", 9.305, 4.124, 18.581], ["Si", 7.976, 5.091, 20.192], ["Si", 5.318, 7.025, 23.415]]}}, "notes_on_the_results": {"doubts": ["Few or none of the search's random starts led straight to this form, so a lower one may well exist."]}, "run_times": ["r²SCAN relaxation between two leads, in our DFT code (300 atoms): 920 s on 32 vCPUs (AMD EPYC).", "r²SCAN transmission in our DFT code (450 atoms): 1,014 s on one H100.", "PBEsol transmission in our DFT code (450 atoms): 703 s on one H100.", "LAK transmission in our DFT code (450 atoms): 2,670 s on one H100."]}